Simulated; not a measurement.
{"material": "amorphous SiO₂/largely crystalline HfO₂ with an oxide layer of 75% Al and 25% Li", "family": "dipole layers between amorphous silica and largely crystalline hafnia", "design": {"dopant": "Al", "codopant": "Li", "share": 25}, "added_cations_1e14_per_cm2": {"Al": 5.44, "Li": 1.81}, "method": "Learned potentials made this structure. NEP89 quenched the two films, and PET-MAD relaxed them, and then, with every mass set to 25 u, melted the middle of the stack at 5000 K, held it at 3200 K for 4.5 ps, cooled it to 1400 K in 9 ps and then to 100 K, and relaxed it. r²SCAN at 500 eV (PAW, Γ point, dipole correction) then relaxed it for up to 12 steps, towards 0.12 eV/Å. Atoms tagged 0 stayed where the potentials put them, and those tagged 2 moved as one body. The undoped stacks' and crystalline oxides' values were calculated beforehand in the DFT code, with the same PAW files. A threshold shift is the vacuum step of a blank, which is the same stack with a layer of HfO₂, less this stack's.", "check_against_measurements": "This method missed its check: for six elements, differences between mean shifts were 0.32 V off, where 0.25 was allowed and predicting no change gives 0.44. That supports a large change's direction, and not its size. The other quantities are unchecked. Measured with Al alone, in other stacks: +40 mV for each 10¹⁴/cm² (Suarez-Segovia et al., IEEE Electron Device Letters), and +0.12 V for 0.56 nm of its oxide (Zheng et al., IEEE Transactions on Electron Devices, 2022). No measured shift was compared for Li.", "limits": "There is no silicon channel, gate metal or fixed charge, and the layer was put at the interface by hand. The potentials have no explicit long-range electrostatics. PET-MAD's energies favour large dipoles more than r²SCAN's do, so it probably exaggerates differences between layers. The slab's free faces can set its gap. The melt's height is fixed by an assumed volume for each oxide, which the added thickness mostly repeats.", "note": "This is one small glass. Its step scatters from glass to glass by 0.6 to 1.2 V, depending on the layer, so only the mean of many is a prediction. A state's shares are as the DFT code divides it among the atoms, and another division would give other shares.", "zero_of_the_shifts": "The blank only adds HfO₂ to HfO₂, which should shift nothing, yet its vacuum step lies 0.26 ± 0.05 V from that of the stack with no layer, for an unknown cause. So the zero of these shifts is unsure by about that much, and those from the blank were mostly more negative than the measured ones.", "threshold_shift_of_all_cells_V": {"mean": -0.305, "standard_error": 0.081, "cells": 128, "mean_from_the_stack_with_no_layer": -0.041}, "r2SCAN": {"vacuum_step_hafnia_less_silica_eV": -1.297, "slab_gap_eV": 3.762, "highest_filled_state_shares": {"O": 0.95, "Si": 0.0, "Hf": 0.04, "Al": 0.01, "Li": 0.0}, "lowest_empty_state_shares": {"O": 0.4, "Si": 0.0, "Hf": 0.6, "Al": 0.0, "Li": 0.0}, "threshold_shift_V": -0.321, "largest_force_left_eV_per_angstrom": 0.225, "dopants": {"Al": {"effective_coordination_number": 4.0, "oxygen_bond_angstrom": 1.787, "share_of_its_oxygens_on_Si": 0.41, "share_of_its_oxygens_on_Hf": 0.59}, "Li": {"effective_coordination_number": 3.61, "oxygen_bond_angstrom": 2.047, "share_of_its_oxygens_on_Si": 0.75, "share_of_its_oxygens_on_Hf": 0.5}}, "Si_O_Si_bridges": 39, "oxygens_on_one_Si": 18, "O_O_bonds": 0}, "structure_from_the_learned_potentials": {"cell_angstrom": [10.5, 10.5, 29.0], "elements": "O O O O O O Si Si O Si Si O Si Si O O O Si O O O O O Si O Si O O O O O O Si O O Si Si Si O Si O O O O Si O O O Si O O Si Si Si O Si O O O Si O Si O O O Si O O O Si O O O Hf O Hf O O Hf O O O O O Hf Hf O O O O O O Hf O Hf O O O O Hf O O O O O O Hf Hf Hf Hf O O Hf O O O Hf Hf O O O Hf O O O Hf Hf Hf O Hf O O O Hf Hf O O Hf O O O O O Hf Al O O O Al O Li Al O O O Li Al O O Al O Al", "tags": "010010110101110000001111100001100101110110010101000011100010001111111111211221122212122212112112111122211112121122222122212122222121121112112111111111111111111111", "positions_angstrom": [[6.141, 8.973, 7.757], [0.526, 7.643, 10.29], [9.391, 1.949, 9.517], [10.166, 5.298, 6.711], [2.45, 8.533, 11.491], [6.963, 2.756, 8.87], [8.34, 3.198, 9.668], [0.407, 9.714, 14.126], [1.742, 6.793, 5.939], [3.705, 9.48, 11.123], [8.683, 5.002, 7.317], [8.693, 0.265, 11.502], [7.494, 4.342, 12.306], [2.688, 1.217, 16.588], [5.403, 3.307, 6.912], [3.148, 7.397, 8.116], [1.824, 9.548, 8.44], [3.17, 6.574, 6.711], [3.683, 3.306, 8.89], [4.172, 9.455, 9.506], [3.444, 0.513, 11.563], [8.243, 3.238, 11.319], [7.207, 8.647, 12.307], [3.455, 3.724, 10.493], [4.72, 8.974, 12.28], [0.199, 6.823, 6.461], [8.494, 9.266, 7.033], [4.538, 7.1, 5.983], [6.724, 8.22, 5.462], [1.99, 3.781, 11.196], [3.066, 5.005, 13.347], [7.877, 6.436, 7.096], [0.592, 8.653, 9.027], [3.915, 5.267, 10.772], [10.077, 9.801, 9.51], [9.038, 0.414, 9.928], [1.102, 7.712, 11.794], [7.332, 4.108, 18.316], [7.638, 0.006, 9.271], [5.8, 7.784, 12.253], [5.529, 6.642, 13.347], [3.407, 5.007, 6.963], [8.854, 4.558, 8.891], [1.025, 6.177, 12.326], [5.357, 8.448, 6.4], [8.591, 5.235, 13.059], [4.016, 9.436, 6.742], [6.073, 0.673, 11.693], [8.147, 7.855, 6.251], [7.968, 3.675, 6.632], [6.979, 1.038, 6.924], [7.304, 10.127, 7.745], [4.675, 1.45, 12.105], [5.391, 5.733, 10.354], [7.488, 4.519, 16.74], [4.506, 4.257, 7.878], [0.11, 7.644, 7.863], [5.345, 5.358, 8.792], [9.359, 6.504, 15.157], [3.329, 9.028, 8.191], [9.567, 7.525, 5.483], [6.842, 2.643, 7.26], [6.542, 4.972, 11.181], [9.68, 9.497, 15.273], [7.653, 0.316, 13.714], [7.305, 10.285, 12.266], [4.55, 2.795, 11.23], [10.328, 3.982, 16.059], [5.674, 7.266, 10.699], [1.706, 4.657, 12.601], [0.185, 8.584, 12.878], [4.62, 1.867, 13.646], [10.414, 3.686, 23.536], [9.972, 7.736, 16.526], [0.189, 7.847, 19.647], [10.412, 10.377, 22.011], [5.163, 9.258, 21.724], [7.372, 5.315, 19.434], [4.882, 6.871, 19.199], [5.162, 6.536, 21.524], [5.163, 4.007, 21.714], [6.91, 3.687, 23.534], [8.718, 3.232, 18.627], [8.662, 9.262, 21.718], [4.916, 1.777, 19.47], [6.912, 5.125, 22.004], [10.415, 6.493, 23.476], [10.41, 1.243, 23.488], [7.18, 0.186, 19.824], [1.662, 9.257, 21.719], [0.028, 5.172, 19.898], [3.409, 5.533, 20.004], [1.662, 7.784, 23.108], [3.33, 2.816, 19.804], [0.114, 4.091, 17.99], [8.663, 4.012, 21.722], [5.309, 0.45, 18.057], [1.424, 7.963, 17.359], [9.761, 6.07, 17.773], [3.088, 8.624, 16.275], [5.17, 1.286, 21.527], [8.662, 6.539, 21.522], [3.409, 8.933, 23.538], [3.006, 7.938, 19.44], [3.051, 0.219, 19.907], [3.655, 2.416, 17.205], [8.672, 4.553, 15.103], [1.662, 2.538, 23.113], [8.784, 6.932, 19.384], [5.162, 7.786, 23.111], [1.58, 1.936, 15.739], [9.07, 2.4, 14.738], [10.415, 5.123, 22.005], [3.413, 6.49, 23.48], [1.667, 6.534, 21.522], [10.411, 8.934, 23.535], [3.412, 10.371, 22.01], [6.719, 9.383, 18.198], [6.912, 6.493, 23.479], [6.913, 8.935, 23.537], [8.664, 1.292, 21.527], [1.583, 9.342, 19.16], [1.664, 4.005, 21.718], [2.02, 0.084, 17.582], [3.414, 3.684, 23.535], [3.413, 5.123, 22.005], [8.662, 7.789, 23.106], [5.164, 2.539, 23.109], [3.415, 1.242, 23.479], [8.997, 1.286, 19.317], [1.658, 1.285, 21.53], [8.556, 8.33, 17.792], [4.803, 5.46, 17.877], [6.913, 10.377, 22.012], [8.194, 0.673, 15.55], [10.5, 0.01, 19.892], [6.792, 7.796, 19.507], [8.663, 2.539, 23.113], [3.773, 0.173, 15.83], [6.163, 3.096, 18.78], [6.917, 1.244, 23.487], [0.3, 0.761, 13.672], [3.613, 7.067, 15.368], [1.704, 6.312, 19.355], [5.492, 3.02, 14.62], [6.374, 1.933, 15.728], [4.55, 4.346, 15.412], [0.539, 2.337, 18.983], [5.402, 0.613, 16.315], [1.717, 9.182, 14.903], [9.177, 1.603, 12.8], [0.405, 2.419, 14.578], [6.665, 9.88, 16.148], [4.905, 8.363, 17.722], [8.592, 0.578, 17.561], [9.419, 6.886, 13.294], [4.236, 5.824, 14.316], [0.693, 3.718, 13.438], [2.03, 4.84, 17.784], [3.735, 4.29, 17.116], [6.782, 3.756, 13.663], [1.962, 1.786, 19.853]]}, "structure_after_r2SCAN": {"cell_angstrom": [10.5, 10.5, 29.0], "elements": "O O O O O O Si Si O Si Si O Si Si O O O Si O O O O O Si O Si O O O O O O Si O O Si Si Si O Si O O O O Si O O O Si O O Si Si Si O Si O O O Si O Si O O O Si O O O Si O O O Hf O Hf O O Hf O O O O O Hf Hf O O O O O O Hf O Hf O O O O Hf O O O O O O Hf Hf Hf Hf O O Hf O O O Hf Hf O O O Hf O O O Hf Hf Hf O Hf O O O Hf Hf O O Hf O O O O O Hf Al O O O Al O Li Al O O O Li Al O O Al O Al", "tags": "010010110101110000001111100001100101110110010101000011100010001111111111211221122212122212112112111122211112121122222122212122222121121112112111111111111111111111", "positions_angstrom": [[6.141, 8.973, 7.757], [0.575, 7.645, 10.284], [9.391, 1.949, 9.517], [10.166, 5.298, 6.711], [2.503, 8.614, 11.467], [6.963, 2.756, 8.87], [8.352, 3.204, 9.661], [0.545, 9.739, 14.074], [1.742, 6.793, 5.939], [3.777, 9.523, 11.124], [8.683, 5.002, 7.317], [8.79, 0.292, 11.491], [7.661, 4.466, 12.247], [3.073, 1.252, 16.437], [5.403, 3.307, 6.912], [3.148, 7.397, 8.116], [1.824, 9.548, 8.44], [3.17, 6.574, 6.711], [3.683, 3.306, 8.89], [4.172, 9.455, 9.506], [3.562, 0.549, 11.614], [8.38, 3.307, 11.304], [7.311, 8.701, 12.335], [3.538, 3.743, 10.493], [4.803, 8.956, 12.243], [0.199, 6.823, 6.461], [8.494, 9.266, 7.033], [4.538, 7.1, 5.983], [6.724, 8.22, 5.462], [2.086, 3.79, 11.205], [3.189, 4.93, 13.39], [7.877, 6.436, 7.096], [0.592, 8.653, 9.027], [4.003, 5.288, 10.802], [10.077, 9.801, 9.51], [9.049, 0.418, 9.907], [1.192, 7.745, 11.766], [7.84, 4.263, 18.136], [7.638, 0.006, 9.271], [5.92, 7.807, 12.193], [5.685, 6.617, 13.238], [3.407, 5.007, 6.963], [8.854, 4.558, 8.891], [1.264, 6.229, 12.286], [5.357, 8.448, 6.4], [8.728, 5.47, 12.909], [4.016, 9.436, 6.742], [6.163, 0.666, 11.614], [8.147, 7.855, 6.251], [7.968, 3.675, 6.632], [6.979, 1.038, 6.924], [7.304, 10.127, 7.745], [4.818, 1.493, 12.081], [5.471, 5.753, 10.341], [8.002, 4.67, 16.562], [4.506, 4.257, 7.878], [0.11, 7.644, 7.863], [5.345, 5.358, 8.792], [9.826, 6.607, 15.01], [3.329, 9.028, 8.191], [9.567, 7.525, 5.483], [6.842, 2.643, 7.26], [6.633, 4.965, 11.119], [9.745, 9.548, 15.104], [7.737, 0.485, 13.658], [7.404, 10.351, 12.26], [4.658, 2.818, 11.185], [10.774, 3.996, 15.91], [5.818, 7.289, 10.639], [1.835, 4.706, 12.583], [0.284, 8.648, 12.817], [4.881, 1.946, 13.609], [10.957, 3.931, 23.357], [10.582, 7.88, 16.289], [0.687, 8.037, 19.567], [10.956, 10.621, 21.831], [5.706, 9.503, 21.544], [7.904, 5.474, 19.248], [5.389, 7.014, 18.998], [5.705, 6.781, 21.345], [5.706, 4.251, 21.535], [7.454, 3.932, 23.354], [9.241, 3.397, 18.453], [9.206, 9.506, 21.538], [5.438, 1.904, 19.285], [7.456, 5.37, 21.825], [10.958, 6.737, 23.296], [10.954, 1.488, 23.308], [7.694, 0.393, 19.682], [2.205, 9.501, 21.54], [0.547, 5.37, 19.726], [3.918, 5.735, 19.818], [2.205, 8.029, 22.928], [3.913, 3.051, 19.607], [0.626, 4.254, 17.819], [9.207, 4.256, 21.542], [5.76, 0.471, 17.951], [2.001, 7.943, 17.401], [10.38, 6.242, 17.585], [3.572, 8.63, 16.265], [5.713, 1.53, 21.347], [9.206, 6.784, 21.342], [3.953, 9.177, 23.359], [3.553, 8.154, 19.387], [3.579, 0.472, 19.719], [4.067, 2.419, 17.074], [9.131, 4.682, 14.898], [2.206, 2.782, 22.933], [9.354, 7.093, 19.179], [5.705, 8.03, 22.931], [1.991, 1.971, 15.56], [9.348, 2.486, 14.663], [10.958, 5.368, 21.825], [3.956, 6.735, 23.3], [2.21, 6.778, 21.342], [10.954, 9.179, 23.355], [3.956, 10.616, 21.83], [7.339, 9.572, 18.049], [7.455, 6.738, 23.299], [7.456, 9.18, 23.357], [9.207, 1.536, 21.347], [2.097, 9.505, 19.104], [2.208, 4.249, 21.538], [2.411, 0.118, 17.426], [3.957, 3.929, 23.356], [3.957, 5.367, 21.826], [9.205, 8.034, 22.927], [5.707, 2.784, 22.929], [3.958, 1.487, 23.3], [9.495, 1.47, 19.161], [2.202, 1.529, 21.35], [9.178, 8.491, 17.633], [5.337, 5.526, 17.743], [7.456, 10.622, 21.832], [8.502, 0.774, 15.43], [10.993, 0.222, 19.732], [7.294, 7.967, 19.268], [9.206, 2.783, 22.934], [4.13, 0.161, 15.677], [6.707, 3.198, 18.572], [7.46, 1.489, 23.308], [0.552, 0.796, 13.667], [3.848, 7.106, 15.219], [2.209, 6.515, 19.162], [5.815, 3.064, 14.574], [6.672, 1.991, 15.688], [4.877, 4.396, 15.335], [1.089, 2.519, 18.807], [5.75, 0.612, 16.209], [1.641, 9.004, 15.058], [9.396, 1.737, 12.691], [0.681, 2.524, 14.582], [7.04, 9.92, 16.027], [5.266, 8.406, 17.465], [8.935, 0.674, 17.454], [9.189, 7.283, 13.303], [4.425, 5.799, 14.236], [0.719, 3.829, 13.376], [2.543, 4.94, 17.628], [4.203, 4.352, 17.066], [7.077, 3.826, 13.62], [2.528, 2.041, 19.68]]}, "run_times": ["melt and quench of 2 cells with the learned potential PET-MAD, 64 runs (162 atoms): 2,732 to 5,122 s each on 4 vCPUs (AMD EPYC, Intel Xeon).", "r²SCAN relaxation, 128 runs (162 atoms): 128 to 1,038 s each on 16 vCPUs (AMD EPYC, Intel Xeon).", "HSE06 single point, 4 runs (162 atoms): 562 to 957 s each on 16 vCPUs (AMD EPYC, Intel Xeon)."]}